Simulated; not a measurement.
{"formula": "Pd3Te4", "space_group": "Fd-3m", "property": "electron–phonon coupling and superconductivity", "method": {"name": "Harmonic phonons and their coupling to the electrons by linear response in r²SCAN, without spin–orbit coupling, and then the isotropic Eliashberg equations, with an assumed μ* of 0.13, the conventional value (arXiv:cond-mat/9604124), which we take at the phonons' root mean square energy", "program": "dft", "known_error": "In our tests on 39 superconductors it gave 0.3 to 5.5 times the measured transition temperature, and typically 1.3 times, on 20 its λ was typically 1.5 times the value inferred from experiment, and a few metals that hardly superconduct, or don't, got transitions of up to 12 K."}, "notes": ["The mesh of phonons stands for a supercell 11 Å wide. The electrons' smearing of 0.4 eV, with which the phonons were calculated, can hide a weak charge-density wave. For the sums over the Fermi surface, the phonons and their coupling were interpolated onto a much denser mesh.", "Spin fluctuations are left out, and if they are strong here they would lower the transition, or remove it.", "Our own script gets the gap at 0 K, which is Δ and not 2Δ, from the isotropic transition by Mitrović's fit, the coherence length from that gap, and the penetration depth from λ and the plasma energy, as means over directions for a crystal without defects."], "caution": "Some of these results are doubtful; see the notes after them.", "structure": {"origin_choice": 2, "cell": {"a": 11.192}, "sites": [["Pd", "8a", 0.125, 0.125, 0.125], ["Pd", "16d", 0.5, 0.5, 0.5], ["Te", "32e", 0.2594, 0.2594, 0.2594]], "relaxed_in": "r²SCAN+rVV10", "starting_structure": "a calculated one from the Alexandria database"}, "values": {"electron_phonon_coupling_lambda": 0.45, "lambda_by_the_element_that_moves": {"Pd": 0.17, "Te": 0.27}, "three_lowest_branches_share_of_lambda_percent": 19, "most_strongly_coupled_share_of_the_zone_that_gives_half_of_lambda_percent": 49, "superconducting_temperature_K": 0.39, "superconducting_temperature_at_other_mu_star_K": {"0.10": 0.77, "0.16": 0.16}, "superconducting_temperature_anisotropic_K": 0.43, "superconducting_temperature_by_mcmillans_formula_K": 0.47, "superconducting_temperature_by_allen_and_dynes_formula_K": 0.47, "superconducting_gap_meV": 0.059, "london_penetration_depth_nm": 65, "coherence_length_nm": 1100, "sommerfeld_coefficient_with_phonon_enhancement_mJ_per_K2_per_mol_of_formula_units": 14, "states_of_both_spins_at_fermi_level_per_eV_per_atom": 0.6, "plasma_energy_eV": 3.6, "root_mean_square_fermi_speed_1e6_m_per_s": 0.46, "coupling_weighted_logarithmic_mean_phonon_energy_meV": 10, "coupling_weighted_root_mean_square_phonon_energy_meV": 13, "lambda_times_mean_square_phonon_energy_meV2": 80, "phonon_energy_below_which_half_of_lambda_lies_meV": 11, "highest_phonon_energy_meV": 24}, "measured": ["Measured on Pd1.5Te2 (alloy): superconducting temperature 2.21 K."], "ground_state": {"method": "r²SCAN+rVV10", "program": "dft", "energy_above_hull_meV_per_atom": 41, "magnetic_order": "none"}, "notes_on_the_results": {"notes": ["The values aren't for the structure given, but for the one to which it relaxes again in r²SCAN without dispersion forces, where its volume is 1.6% larger.", "The anisotropic transition temperature is from equations that let the gap vary over the Fermi surface, and follow the density of states away from the Fermi level. At a quarter of that temperature, the middle 90% of the states at the Fermi level have gaps of 0.055 to 0.076 meV, a spread of 33% of their mean. With a transition under 1 K, that spread is unsure, and isn't among the values.", "With an eighth of the points on the mesh for the Fermi surface, λ comes out within 1%, and the transition within 0.1 K. The full mesh's density of states is within 3% of the converged one. The phonons' own mesh wasn't refined. At q = (0.5, 0.5, 0.5) in the reciprocal axes of the cell that is given, where a distortion would double the primitive cell, the phonons are merely interpolated, so an instability there could be missed.", "The remaining notes are on the crystal's structure and ground state.", "Another structure of this formula, one built by analogy with a form of Ni₃Te₄, in space group C2/m, lies 29 meV per atom below the crystal."]}, "run_times": {"this_property": ["r²SCAN single point, 2 runs (14 atoms): 6 s (3×3×3 k-mesh) and 33 s (7×7×7 k-mesh) on 4 vCPUs (Intel Xeon).", "r²SCAN relaxation (14 atoms, 5×5×5 k-mesh, 4 steps): 6 s on 16 vCPUs (Intel Xeon).", "r²SCAN DFPT electron–phonon coupling with its ground state, Boltzmann resistivity and Eliashberg equations (14 atoms, 108 k-points, 4-point q-mesh, 2,048-point fine k- and q-mesh): 26 min on 60 vCPUs (Intel Xeon).", "Together these used 26 vCPU-hours."]}}